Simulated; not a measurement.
{"formula": "RbNbF5", "space_group": "C2/c", "property": "magnetic ground state among collinear orders", "method": {"name": "r²SCAN", "program": "dft", "known_error": "On insulators without a U in our tests, it told rightly whether a magnet has a net moment or is an antiferromagnet in 124 of 135, missed measured ordered moments by 0.4 μB on average, and gave an order to 9 of 22 that really have none. Its competing phases and elements may have used any of our builds. Put on one zero, their energies agreed within 0.13 meV per atom in nine of ten, but about one magnetic run in fifty ended in another state."}, "notes": ["The moments are spins alone, and a site's is that within a sphere whose radius is about 0.4 of its atom's shortest bond. That holds only a third to three quarters of a 4d or 5d ion's spin."], "caution": "Some of these results are doubtful; see the notes after them.", "structure": {"cell": {"a": 8.057, "b": 7.949, "c": 8.063, "beta": 91.61}, "sites": [["Rb", "4e", 0, 0.475, 0.25], ["Nb", "4a", 0, 0, 0], ["F", "4e", 0, 0.0492, 0.25], ["F", "8f", 0.0353, 0.2409, 0.5392], ["F", "8f", 0.2361, 0.0449, -0.0049]], "relaxed_in": "r²SCAN", "starting_structure": "a calculated one from the Alexandria database"}, "values": {"magnetic_order": "ferromagnetic", "kind_of_order_is_decided_in_this_method": false, "net_moment_μB_per_formula_unit": 1.0, "magnetisation_T": 0.09, "site_moments_μB": {"Nb": 0.47}, "list_of_orders": [{"order": "parallel spins", "energy_meV_per_magnetic_atom": 0}, {"order": "spins opposed in none of the Nb–Nb pairs at 4.03 Å and half at 5.66 Å", "energy_meV_per_magnetic_atom": 0.0}, {"order": "spins opposed in none of the Nb–Nb pairs at 4.03 Å and all at 5.66 Å", "energy_meV_per_magnetic_atom": 0.0}, {"order": "spins opposed in half of the Nb–Nb pairs at 4.03 Å and none at 5.66 Å", "energy_meV_per_magnetic_atom": 12.9}, {"order": "spins opposed in all of the Nb–Nb pairs at 4.03 Å and all at 5.66 Å", "energy_meV_per_magnetic_atom": 28}]}, "ground_state": {"method": "r²SCAN", "program": "dft", "energy_above_hull_meV_per_atom": 61}, "notes_on_the_results": {"notes": ["By their coarse meshes of k-points, the list's energies can be several meV off.", "The crystal's relaxation moved far from the starting structure.", "The magnetic order is undecided, since the lowest states are too close to rank with confidence. One of them has opposed spins and no net moment, and the values are for another. The pairs that F bridges at over 140° are Nb–F–Nb at 4.03 Å (158°).", "This is the lowest state found from 15 collinear starts. The list's distances and energies, per Nb, are from rougher runs with fewer k-points, on the structure relaxed from parallel spins. With the full k-points, and relaxed only where that promised a gain, the best other state lies within 0.1 meV per Nb of it. The list leaves out further states, from +12.9 up.", "Without a U, the gap in r²SCAN of a compound with moments on an open d shell can be several times too narrow."]}}